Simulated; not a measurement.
{"formula": "Cs2K3CuSb2", "space_group": "R-3m", "property": "Mössbauer parameters", "of": {"nucleus": "121Sb"}, "method": {"name": "r²SCAN+rVV10", "program": "dft", "known_error": "In our tests its isomer shifts missed 16 measured ones by 0.5 mm/s on average, and its quadrupole couplings missed 83 measured ones of various elements, three of them Sb's, by 10% in the median."}, "notes": ["The parameters are for atoms at rest. Velocities are for the γ ray of 37.13 keV. The coupling is eQVzz, for the ground level's tabulated quadrupole moment Q of −543 mb (Stone, IAEA, INDC(NDS)-0833, 2021).", "The isomer shift is against InSb, from the density at the nucleus by a straight line that is fitted to the measured shifts of 16 sites. In our tests that line put InSb itself at +0.47 mm/s, and not at zero. How well it ranks similar crystals hasn't been tested.", "Spin–orbit coupling is left out, which can move the gradients at and beside Sb. In our tests it moved some heavy elements' by next to nothing, and Bi's in Bi₂Se₃ by over half.", "The remaining notes are on the crystal's structure and ground state.", "The gap in r²SCAN+rVV10 is typically 20 to 30% too narrow, by our tests.", "With spin–orbit coupling a gap in r²SCAN+rVV10 is usually too narrow, so it needn't be nearer the real one than the gap without."], "structure": {"cell": {"a": 6.11, "c": 27.984}, "sites": [["Cs", "6c", 0, 0, 0.1418], ["K", "3a", 0, 0, 0], ["K", "6c", 0, 0, 0.2858], ["Cu", "3b", 0, 0, 0.5], ["Sb", "6c", 0, 0, 0.4107]], "relaxed_in": "r²SCAN+rVV10", "starting_structure": "a calculated one from the Open Quantum Materials Database"}, "values": {"sites": {"Sb": {"isomer_shift_mm_per_s": 1.19, "quadrupole_coupling_mm_per_s": -1.04, "Vzz_1e21_V_per_m2": 2.36, "asymmetry": 0, "Vzz_axis": "along c (towards a neighbouring Cu)"}}}, "ground_state": {"method": "r²SCAN+rVV10", "program": "dft", "energy_above_hull_meV_per_atom": 24, "magnetic_order": "none"}, "notes_on_the_results": {"notes": ["By Löwdin's projections, Sb's valence shell holds 1.68 s and 4.41 p electrons, of which the p orbital along the axis of Vzz holds 1.41 electrons, and the two across it 1.50 each on average. These counts move charge from anions to cations, so they compare only between sites with like neighbours, and to about 0.03 electron. In our tests an imbalance of under 0.2 electron followed the gradient poorly. In a few test crystals an s electron was worth about −19 mm/s of shift, and a p electron +1."]}, "run_times": {"this_property": ["r²SCAN+rVV10 single point with electric field gradients (8 atoms, 196 k-points): 42 s on 4 vCPUs (Intel Xeon).", "r²SCAN+rVV10 single point (8 atoms, 196 k-points): 41 s on 4 vCPUs (Intel Xeon).", "Together these used 5.5 vCPU-minutes."]}}